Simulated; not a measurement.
{"material": "amorphous La₀.₆Ga₀.₄O₁.₅ on 4H-SiC", "family": "amorphous insulators on GaN and silicon carbide", "design": {"channel": "4H-SiC", "host": "La", "guest": "Ga", "share": 0.4, "nitrogen": 0}, "what": "one periodic stack of amorphous La₀.₆Ga₀.₄O₁.₅ and 4H-SiC(0001), with two interfaces", "formula": "Ga15La23C120H24O69Si120", "method": "Quenched from the melt with the learned potential PET-MAD, and partly relaxed in r²SCAN with the channel's inner planes held. The barriers use this stack's line-up, HSE06 edges for the channel, and dielectric-dependent PBE0 edges for the vibrating glass. The channel is two mirrored halves, whose backs are capped with hydrogen and face each other across a gap.", "check_against_measurements": {"summary": "Barriers for holes were compared with 18 photoemission values from three groups, mostly of simple oxides on GaN. A change of insulator within one group's values was 0.63 eV off, against 1.03 eV for predicting no change, but among the metal oxides alone it was hardly better than predicting no change. Barriers for electrons failed the same check (1.6 eV off, no better than no change), and oxynitrides, the interface's own dipole and the other properties are unchecked.", "properties": {"barrier for holes": {"bar": "missed, with an error in a change of 0.63 eV, where 0.5 was allowed and predicting no change gives 1.03", "least_change_taken_as_resolved": "0.65 eV"}}, "failed": {"barrier for electrons": "an error in a change of 1.63 eV, against a bar of 0.50 and 1.60 for predicting no change"}}, "known_limit": "Against 12 measured cases on GaN and SiC, ten of this method's conduction edges were within about 0.8 eV, as often high as low. MgO's was about 3 eV too low, and that of an oxide of Al and Ti 1.5 eV too high. So a change in the barrier for electrons between insulators was no better than predicting none.", "caveats": ["By our own rule, a cell is partly crystallised if its cations' strongest Bragg peak is over half a perfect crystal's. Glassy ones have 0.15 to 0.4 of it, and some lie between.", "The hybrid's gaps of these glasses can miss those of real films by about 2 eV either way. Silica's is 9.9 eV against a measured 8.9 (Afanas'ev and Stesmans, 2000), and MgO's barriers on GaN are 2.3 eV for holes and 0.1 for electrons, against a measured 1.2 and 2.8 (Supardan and colleagues, 2019)."], "quench_ps": 13.8, "partly_crystallised": false, "strongest_bragg_peak_of_the_cations": 0.237, "barriers_ev": {"electrons": 0.206, "holes": 2.017}, "r2scan_gap_at_one_k_point_ev": 2.695, "largest_force_left_ev_angstrom": 0.121, "structure_from_learned_potential": {"lattice_angstrom": [[9.228, 5.328, 0.0], [-9.228, 5.328, 0.0], [0.0, 0.0, 46.455]], "sites_fractional": [["Si", 0.0016, 0.5036, 0.5895], ["Si", 0.1684, 0.8377, 0.5897], ["Si", 0.0007, 0.0015, 0.5889], ["Si", 0.1731, 0.3351, 0.59], ["Si", 0.3343, 0.6674, 0.588], ["Si", 0.3356, 0.1659, 0.5889], ["Si", 0.503, 0.5038, 0.5902], ["Si", 0.6689, 0.8352, 0.5902], ["Si", 0.5025, 0.997, 0.5901], ["Si", 0.6695, 0.3325, 0.5911], ["Si", 0.8339, 0.669, 0.5908], ["Si", 0.8376, 0.1691, 0.5906], ["C", 0.1672, 0.6696, 0.576], ["C", 0.3364, 0.0009, 0.5763], ["C", 0.1692, 0.1678, 0.5761], ["C", 0.3356, 0.5003, 0.5761], ["C", 0.5018, 0.8327, 0.5757], ["C", 0.5029, 0.3351, 0.5773], ["C", 0.6681, 0.6679, 0.5766], ["C", 0.835, 0.0025, 0.5765], ["C", 0.6694, 0.1663, 0.577], ["C", 0.8338, 0.5008, 0.577], ["C", 0.0011, 0.835, 0.5766], ["C", 0.0052, 0.3364, 0.5773], ["Si", 0.1664, 0.6673, 0.5355], ["Si", 0.3338, 0.0, 0.5356], ["Si", 0.167, 0.167, 0.5355], ["Si", 0.3336, 0.4997, 0.5355], ["Si", 0.5005, 0.8334, 0.5355], ["Si", 0.5009, 0.3339, 0.536], ["Si", 0.6667, 0.6667, 0.5359], ["Si", 0.8332, 0.0004, 0.5358], ["Si", 0.6672, 0.1665, 0.5361], ["Si", 0.833, 0.5, 0.5361], ["Si", 1.0, 0.8334, 0.5358], ["Si", 0.001, 0.3338, 0.536], ["C", 0.1667, 0.5, 0.5223], ["C", 0.3333, 0.8333, 0.5223], ["C", 0.1667, 1.0, 0.5223], ["C", 0.3333, 0.3333, 0.5223], ["C", 0.5, 0.6667, 0.5223], ["C", 0.5, 0.1667, 0.5223], ["C", 0.6667, 0.5, 0.5223], ["C", 0.8333, 0.8333, 0.5223], ["C", 0.6667, 1.0, 0.5223], ["C", 0.8333, 0.3333, 0.5223], ["C", 0.0, 0.6667, 0.5223], ["C", 0.0, 0.1667, 0.5223], ["Si", 0.1667, 0.5, 0.4815], ["Si", 0.3333, 0.8333, 0.4815], ["Si", 0.1667, 1.0, 0.4815], ["Si", 0.3333, 0.3333, 0.4815], ["Si", 0.5, 0.6667, 0.4815], ["Si", 0.5, 0.1667, 0.4815], ["Si", 0.6667, 0.5, 0.4815], ["Si", 0.8333, 0.8333, 0.4815], ["Si", 0.6667, 1.0, 0.4815], ["Si", 0.8333, 0.3333, 0.4815], ["Si", 0.0, 0.6667, 0.4815], ["Si", 0.0, 0.1667, 0.4815], ["C", 0.1667, 0.6667, 0.4679], ["C", 0.3333, 0.0, 0.4679], ["C", 0.1667, 0.1667, 0.4679], ["C", 0.3333, 0.5, 0.4679], ["C", 0.5, 0.8333, 0.4679], ["C", 0.5, 0.3333, 0.4679], ["C", 0.6667, 0.6667, 0.4679], ["C", 0.8333, 0.0, 0.4679], ["C", 0.6667, 0.1667, 0.4679], ["C", 0.8333, 0.5, 0.4679], ["C", 0.0, 0.8333, 0.4679], ["C", 0.0, 0.3333, 0.4679], ["Si", 0.1667, 0.6667, 0.4273], ["Si", 0.3333, 0.0, 0.4273], ["Si", 0.1667, 0.1667, 0.4273], ["Si", 0.3333, 0.5, 0.4273], ["Si", 0.5, 0.8333, 0.4273], ["Si", 0.5, 0.3333, 0.4273], ["Si", 0.6667, 0.6667, 0.4273], ["Si", 0.8333, 0.0, 0.4273], ["Si", 0.6667, 0.1667, 0.4273], ["Si", 0.8333, 0.5, 0.4273], ["Si", 0.0, 0.8333, 0.4273], ["Si", 0.0, 0.3333, 0.4273], ["C", 1.0, 0.5, 0.4139], ["C", 0.1667, 0.8333, 0.4139], ["C", 0.0, 0.0, 0.4139], ["C", 0.1667, 0.3333, 0.4139], ["C", 0.3333, 0.6667, 0.4139], ["C", 0.3333, 0.1667, 0.4139], ["C", 0.5, 0.5, 0.4139], ["C", 0.6667, 0.8333, 0.4139], ["C", 0.5, 1.0, 0.4139], ["C", 0.6667, 0.3333, 0.4139], ["C", 0.8333, 0.6667, 0.4139], ["C", 0.8333, 0.1667, 0.4139], ["Si", 1.0, 0.5, 0.3731], ["Si", 0.1667, 0.8333, 0.3731], ["Si", 0.0, 0.0, 0.3731], ["Si", 0.1667, 0.3333, 0.3731], ["Si", 0.3333, 0.6667, 0.3731], ["Si", 0.3333, 0.1667, 0.3731], ["Si", 0.5, 0.5, 0.3731], ["Si", 0.6667, 0.8333, 0.3731], ["Si", 0.5, 1.0, 0.3731], ["Si", 0.6667, 0.3333, 0.3731], ["Si", 0.8333, 0.6667, 0.3731], ["Si", 0.8333, 0.1667, 0.3731], ["C", 0.1667, 0.6667, 0.3595], ["C", 0.3333, 0.0, 0.3595], ["C", 0.1667, 0.1667, 0.3595], ["C", 0.3333, 0.5, 0.3595], ["C", 0.5, 0.8333, 0.3595], ["C", 0.5, 0.3333, 0.3595], ["C", 0.6667, 0.6667, 0.3595], ["C", 0.8333, 0.0, 0.3595], ["C", 0.6667, 0.1667, 0.3595], ["C", 0.8333, 0.5, 0.3595], ["C", 0.0, 0.8333, 0.3595], ["C", 0.0, 0.3333, 0.3595], ["H", 0.1667, 0.6667, 0.3365], ["H", 0.3333, 0.0, 0.3365], ["H", 0.1667, 0.1667, 0.3365], ["H", 0.3333, 0.5, 0.3365], ["H", 0.5, 0.8333, 0.3365], ["H", 0.5, 0.3333, 0.3365], ["H", 0.6667, 0.6667, 0.3365], ["H", 0.8333, 0.0, 0.3365], ["H", 0.6667, 0.1667, 0.3365], ["H", 0.8333, 0.5, 0.3365], ["H", 0.0, 0.8333, 0.3365], ["H", 0.0, 0.3333, 0.3365], ["Si", 0.9949, 0.4997, 0.0023], ["Si", 0.1652, 0.8306, 0.9989], ["Si", 0.0053, 0.0077, 0.0007], ["Si", 0.1616, 0.3386, 0.0017], ["Si", 0.3295, 0.6648, 0.0011], ["Si", 0.336, 0.1632, 0.9999], ["Si", 0.4947, 0.4974, 0.9982], ["Si", 0.6685, 0.8332, 0.0], ["Si", 0.5022, 0.9988, 0.9985], ["Si", 0.6642, 0.3341, 0.0004], ["Si", 0.8332, 0.668, 0.9987], ["Si", 0.8332, 0.1684, 0.0007], ["C", 0.1638, 0.6661, 0.0141], ["C", 0.3337, 0.9957, 0.0126], ["C", 0.1717, 0.173, 0.0134], ["C", 0.3319, 0.5006, 0.0139], ["C", 0.4999, 0.8326, 0.0128], ["C", 0.4978, 0.333, 0.0132], ["C", 0.6646, 0.6643, 0.0124], ["C", 0.8342, 0.0019, 0.0135], ["C", 0.6651, 0.1657, 0.013], ["C", 0.8301, 0.5016, 0.014], ["C", 0.0008, 0.8355, 0.0125], ["C", 0.995, 0.3331, 0.0149], ["Si", 0.1663, 0.667, 0.0546], ["Si", 0.3335, 0.999, 0.0539], ["Si", 0.1681, 0.1681, 0.0543], ["Si", 0.3336, 0.5001, 0.0544], ["Si", 0.5, 0.8335, 0.054], ["Si", 0.4995, 0.3337, 0.054], ["Si", 0.6662, 0.6658, 0.0536], ["Si", 0.8333, 0.0002, 0.0543], ["Si", 0.6661, 0.1661, 0.0541], ["Si", 0.8324, 0.5006, 0.0544], ["Si", 0.0001, 0.8334, 0.0538], ["Si", 0.9989, 0.333, 0.0551], ["C", 0.1667, 0.5, 0.0676], ["C", 0.3333, 0.8333, 0.0676], ["C", 0.1667, 1.0, 0.0676], ["C", 0.3333, 0.3333, 0.0676], ["C", 0.5, 0.6667, 0.0676], ["C", 0.5, 0.1667, 0.0676], ["C", 0.6667, 0.5, 0.0676], ["C", 0.8333, 0.8333, 0.0676], ["C", 0.6667, 1.0, 0.0676], ["C", 0.8333, 0.3333, 0.0676], ["C", 0.0, 0.6667, 0.0676], ["C", 0.0, 0.1667, 0.0676], ["Si", 0.1667, 0.5, 0.1084], ["Si", 0.3333, 0.8333, 0.1084], ["Si", 0.1667, 1.0, 0.1084], ["Si", 0.3333, 0.3333, 0.1084], ["Si", 0.5, 0.6667, 0.1084], ["Si", 0.5, 0.1667, 0.1084], ["Si", 0.6667, 0.5, 0.1084], ["Si", 0.8333, 0.8333, 0.1084], ["Si", 0.6667, 1.0, 0.1084], ["Si", 0.8333, 0.3333, 0.1084], ["Si", 0.0, 0.6667, 0.1084], ["Si", 0.0, 0.1667, 0.1084], ["C", 0.1667, 0.6667, 0.122], ["C", 0.3333, 0.0, 0.122], ["C", 0.1667, 0.1667, 0.122], ["C", 0.3333, 0.5, 0.122], ["C", 0.5, 0.8333, 0.122], ["C", 0.5, 0.3333, 0.122], ["C", 0.6667, 0.6667, 0.122], ["C", 0.8333, 0.0, 0.122], ["C", 0.6667, 0.1667, 0.122], ["C", 0.8333, 0.5, 0.122], ["C", 0.0, 0.8333, 0.122], ["C", 0.0, 0.3333, 0.122], ["Si", 0.1667, 0.6667, 0.1626], ["Si", 0.3333, 0.0, 0.1626], ["Si", 0.1667, 0.1667, 0.1626], ["Si", 0.3333, 0.5, 0.1626], ["Si", 0.5, 0.8333, 0.1626], ["Si", 0.5, 0.3333, 0.1626], ["Si", 0.6667, 0.6667, 0.1626], ["Si", 0.8333, 0.0, 0.1626], ["Si", 0.6667, 0.1667, 0.1626], ["Si", 0.8333, 0.5, 0.1626], ["Si", 0.0, 0.8333, 0.1626], ["Si", 0.0, 0.3333, 0.1626], ["C", 1.0, 0.5, 0.176], ["C", 0.1667, 0.8333, 0.176], ["C", 0.0, 0.0, 0.176], ["C", 0.1667, 0.3333, 0.176], ["C", 0.3333, 0.6667, 0.176], ["C", 0.3333, 0.1667, 0.176], ["C", 0.5, 0.5, 0.176], ["C", 0.6667, 0.8333, 0.176], ["C", 0.5, 1.0, 0.176], ["C", 0.6667, 0.3333, 0.176], ["C", 0.8333, 0.6667, 0.176], ["C", 0.8333, 0.1667, 0.176], ["Si", 1.0, 0.5, 0.2168], ["Si", 0.1667, 0.8333, 0.2168], ["Si", 0.0, 0.0, 0.2168], ["Si", 0.1667, 0.3333, 0.2168], ["Si", 0.3333, 0.6667, 0.2168], ["Si", 0.3333, 0.1667, 0.2168], ["Si", 0.5, 0.5, 0.2168], ["Si", 0.6667, 0.8333, 0.2168], ["Si", 0.5, 1.0, 0.2168], ["Si", 0.6667, 0.3333, 0.2168], ["Si", 0.8333, 0.6667, 0.2168], ["Si", 0.8333, 0.1667, 0.2168], ["C", 0.1667, 0.6667, 0.2304], ["C", 0.3333, 0.0, 0.2304], ["C", 0.1667, 0.1667, 0.2304], ["C", 0.3333, 0.5, 0.2304], ["C", 0.5, 0.8333, 0.2304], ["C", 0.5, 0.3333, 0.2304], ["C", 0.6667, 0.6667, 0.2304], ["C", 0.8333, 0.0, 0.2304], ["C", 0.6667, 0.1667, 0.2304], ["C", 0.8333, 0.5, 0.2304], ["C", 0.0, 0.8333, 0.2304], ["C", 0.0, 0.3333, 0.2304], ["H", 0.1667, 0.6667, 0.2534], ["H", 0.3333, 0.0, 0.2534], ["H", 0.1667, 0.1667, 0.2534], ["H", 0.3333, 0.5, 0.2534], ["H", 0.5, 0.8333, 0.2534], ["H", 0.5, 0.3333, 0.2534], ["H", 0.6667, 0.6667, 0.2534], ["H", 0.8333, 0.0, 0.2534], ["H", 0.6667, 0.1667, 0.2534], ["H", 0.8333, 0.5, 0.2534], ["H", 0.0, 0.8333, 0.2534], ["H", 0.0, 0.3333, 0.2534], ["O", 0.5748, 0.9168, 0.6976], ["La", 0.3849, 0.95, 0.7503], ["Ga", 0.9938, 0.3249, 0.9397], ["O", 0.6632, 0.3358, 0.9656], ["La", 0.466, 0.1351, 0.8283], ["O", 0.666, 0.8355, 0.6248], ["O", 0.6891, 0.7639, 0.8133], ["O", 0.8361, 0.5065, 0.6752], ["O", 0.4145, 0.3442, 0.8277], ["La", 0.1934, 0.5615, 0.8766], ["O", 0.9022, 0.0038, 0.8562], ["O", 0.9916, 0.4991, 0.9667], ["O", 0.6732, 0.3252, 0.6262], ["O", 0.032, 0.4928, 0.9171], ["La", 0.1385, 0.1317, 0.8722], ["La", 0.4929, 0.6911, 0.9302], ["O", 0.8431, 0.1217, 0.73], ["La", 0.5102, 0.7378, 0.6597], ["O", 0.7355, 0.547, 0.8498], ["O", 0.4248, 0.2959, 0.6777], ["O", 0.0004, 0.0169, 0.624], ["Ga", 0.266, 0.3484, 0.8077], ["O", 0.141, 0.1971, 0.7851], ["Ga", 0.2082, 0.5226, 0.7649], ["La", 0.6788, 0.818, 0.7335], ["O", 0.8559, 0.1879, 0.6261], ["O", 0.6767, 0.839, 0.9649], ["O", 0.5916, 0.1727, 0.7307], ["O", 0.3312, 0.909, 0.8025], ["Ga", 0.1587, 0.8528, 0.8234], ["O", 0.9826, 0.8133, 0.6798], ["La", 0.4899, 0.4481, 0.8746], ["O", 0.8366, 0.6808, 0.6252], ["O", 0.5136, 0.9984, 0.9621], ["O", 0.0507, 0.4446, 0.7893], ["La", 0.7768, 0.4725, 0.9301], ["Ga", 0.9996, 0.3402, 0.822], ["O", 0.2513, 0.7109, 0.6761], ["O", 0.3891, 0.2283, 0.897], ["O", 0.5707, 0.0044, 0.8465], ["O", 0.6802, 0.5982, 0.7481], ["Ga", 0.3648, 0.3333, 0.644], ["Ga", 0.6802, 0.0711, 0.9388], ["O", 0.1147, 0.9855, 0.9111], ["Ga", 0.0155, 0.2221, 0.6495], ["O", 0.7077, 0.2193, 0.9138], ["Ga", 0.8285, 0.3551, 0.651], ["La", 0.3281, 0.9933, 0.9245], ["O", 0.0157, 0.2142, 0.9111], ["O", 0.6796, 0.6327, 0.9074], ["O", 0.6623, 0.6543, 0.6846], ["La", 0.8819, 0.8828, 0.9328], ["La", 0.4498, 0.0862, 0.661], ["O", 0.3219, 0.6614, 0.6231], ["La", 0.9833, 0.7358, 0.7566], ["Ga", 0.1587, 0.6488, 0.9451], ["O", 0.142, 0.3522, 0.9666], ["La", 0.6228, 0.5138, 0.795], ["O", 0.8416, 0.1691, 0.8116], ["Ga", 0.6979, 0.1122, 0.7076], ["Ga", 0.0398, 0.9635, 0.6575], ["O", 0.0093, 0.8362, 0.8021], ["La", 0.2605, 0.2717, 0.9374], ["La", 0.0714, 0.5262, 0.7057], ["O", 0.3235, 0.4701, 0.905], ["O", 0.0059, 0.5145, 0.6254], ["O", 0.1673, 0.8161, 0.9629], ["O", 0.1594, 0.351, 0.8408], ["O", 0.4978, 0.9849, 0.625], ["O", 0.9061, 0.9156, 0.7524], ["O", 0.3553, 0.5308, 0.7893], ["O", 0.8393, 0.1794, 0.964], ["O", 0.8391, 0.6709, 0.9631], ["La", 0.4788, 0.7906, 0.8138], ["O", 0.1708, 0.8393, 0.6255], ["O", 0.1877, 0.3286, 0.6268], ["La", 0.6474, 0.4238, 0.7105], ["O", 0.5772, 0.2617, 0.7886], ["O", 0.075, 0.1303, 0.676], ["O", 0.9203, 0.3982, 0.8518], ["O", 0.1894, 0.9679, 0.7391], ["La", 0.0927, 0.1431, 0.7318], ["La", 0.7783, 0.1372, 0.8718], ["O", 0.4739, 0.4901, 0.9631], ["O", 0.2862, 0.7503, 0.9133], ["O", 0.5611, 0.8764, 0.7681], ["O", 0.8713, 0.4819, 0.7349], ["O", 0.6906, 0.9429, 0.9119], ["O", 0.3354, 0.1657, 0.6247], ["O", 0.9822, 0.3456, 0.6712], ["O", 0.2255, 0.0146, 0.8461], ["O", 0.0917, 0.6843, 0.8444], ["O", 0.8469, 0.5277, 0.7962], ["Ga", 0.1719, 0.679, 0.6408], ["O", 0.3157, 0.6575, 0.9658], ["La", 0.7319, 0.7672, 0.862], ["La", 0.794, 0.2924, 0.7688], ["La", 0.9111, 0.9926, 0.8002], ["O", 0.4737, 0.6649, 0.8604], ["O", 0.6844, 0.2124, 0.6763], ["O", 0.0219, 0.0326, 0.9662], ["O", 0.3399, 0.1459, 0.9648], ["Ga", 0.8988, 0.5485, 0.8345], ["Ga", 0.8149, 0.6613, 0.6636], ["O", 0.4913, 0.5038, 0.6259], ["O", 0.1633, 0.4004, 0.7336], ["O", 0.2091, 0.6861, 0.7495]]}, "structure_after_r2scan": {"lattice_angstrom": [[9.228, 5.328, 0.0], [-9.228, 5.328, 0.0], [0.0, 0.0, 46.455]], "sites_fractional": [["Si", 0.0, 0.5018, 0.5897], ["Si", 0.1667, 0.8369, 0.5901], ["Si", 0.9987, 0.0006, 0.5887], ["Si", 0.1716, 0.3337, 0.59], ["Si", 0.3331, 0.6666, 0.5883], ["Si", 0.3341, 0.1649, 0.5888], ["Si", 0.5012, 0.502, 0.5904], ["Si", 0.6672, 0.8337, 0.5903], ["Si", 0.501, 0.9963, 0.59], ["Si", 0.6682, 0.3313, 0.5909], ["Si", 0.8325, 0.6675, 0.5909], ["Si", 0.8352, 0.1673, 0.5901], ["C", 0.166, 0.6688, 0.5763], ["C", 0.3346, 0.9996, 0.5764], ["C", 0.1678, 0.1666, 0.576], ["C", 0.3343, 0.4998, 0.5763], ["C", 0.5005, 0.8317, 0.5758], ["C", 0.5016, 0.3341, 0.5772], ["C", 0.6669, 0.6666, 0.5768], ["C", 0.8332, 0.0009, 0.5762], ["C", 0.6677, 0.1653, 0.5768], ["C", 0.8329, 0.5, 0.577], ["C", 0.9999, 0.8341, 0.5767], ["C", 0.0037, 0.3352, 0.5772], ["Si", 0.1662, 0.6673, 0.5357], ["Si", 0.3334, 0.9997, 0.5357], ["Si", 0.1668, 0.1668, 0.5355], ["Si", 0.3335, 0.4997, 0.5356], ["Si", 0.5004, 0.8331, 0.5356], ["Si", 0.5008, 0.3338, 0.5361], ["Si", 0.6664, 0.6663, 0.5361], ["Si", 0.8327, 1.0, 0.5357], ["Si", 0.6668, 0.1662, 0.5361], ["Si", 0.8329, 0.4999, 0.5362], ["Si", 0.9999, 0.8333, 0.5359], ["Si", 0.0009, 0.3337, 0.536], ["C", 0.1667, 0.5, 0.5223], ["C", 0.3333, 0.8333, 0.5223], ["C", 0.1667, 1.0, 0.5223], ["C", 0.3333, 0.3333, 0.5223], ["C", 0.5, 0.6667, 0.5223], ["C", 0.5, 0.1667, 0.5223], ["C", 0.6667, 0.5, 0.5223], ["C", 0.8333, 0.8333, 0.5223], ["C", 0.6667, 1.0, 0.5223], ["C", 0.8333, 0.3333, 0.5223], ["C", 0.0, 0.6667, 0.5223], ["C", 0.0, 0.1667, 0.5223], ["Si", 0.1667, 0.5, 0.4815], ["Si", 0.3333, 0.8333, 0.4815], ["Si", 0.1667, 1.0, 0.4815], ["Si", 0.3333, 0.3333, 0.4815], ["Si", 0.5, 0.6667, 0.4815], ["Si", 0.5, 0.1667, 0.4815], ["Si", 0.6667, 0.5, 0.4815], ["Si", 0.8333, 0.8333, 0.4815], ["Si", 0.6667, 1.0, 0.4815], ["Si", 0.8333, 0.3333, 0.4815], ["Si", 0.0, 0.6667, 0.4815], ["Si", 0.0, 0.1667, 0.4815], ["C", 0.1667, 0.6667, 0.4679], ["C", 0.3333, 0.0, 0.4679], ["C", 0.1667, 0.1667, 0.4679], ["C", 0.3333, 0.5, 0.4679], ["C", 0.5, 0.8333, 0.4679], ["C", 0.5, 0.3333, 0.4679], ["C", 0.6667, 0.6667, 0.4679], ["C", 0.8333, 0.0, 0.4679], ["C", 0.6667, 0.1667, 0.4679], ["C", 0.8333, 0.5, 0.4679], ["C", 0.0, 0.8333, 0.4679], ["C", 0.0, 0.3333, 0.4679], ["Si", 0.1667, 0.6667, 0.4273], ["Si", 0.3333, 0.0, 0.4273], ["Si", 0.1667, 0.1667, 0.4273], ["Si", 0.3333, 0.5, 0.4273], ["Si", 0.5, 0.8333, 0.4273], ["Si", 0.5, 0.3333, 0.4273], ["Si", 0.6667, 0.6667, 0.4273], ["Si", 0.8333, 0.0, 0.4273], ["Si", 0.6667, 0.1667, 0.4273], ["Si", 0.8333, 0.5, 0.4273], ["Si", 0.0, 0.8333, 0.4273], ["Si", 0.0, 0.3333, 0.4273], ["C", 1.0, 0.5, 0.4139], ["C", 0.1667, 0.8333, 0.4139], ["C", 0.0, 0.0, 0.4139], ["C", 0.1667, 0.3333, 0.4139], ["C", 0.3333, 0.6667, 0.4139], ["C", 0.3333, 0.1667, 0.4139], ["C", 0.5, 0.5, 0.4139], ["C", 0.6667, 0.8333, 0.4139], ["C", 0.5, 1.0, 0.4139], ["C", 0.6667, 0.3333, 0.4139], ["C", 0.8333, 0.6667, 0.4139], ["C", 0.8333, 0.1667, 0.4139], ["Si", 1.0, 0.5, 0.3731], ["Si", 0.1667, 0.8333, 0.3731], ["Si", 0.0, 0.0, 0.3731], ["Si", 0.1667, 0.3333, 0.3731], ["Si", 0.3333, 0.6667, 0.3731], ["Si", 0.3333, 0.1667, 0.3731], ["Si", 0.5, 0.5, 0.3731], ["Si", 0.6667, 0.8333, 0.3731], ["Si", 0.5, 1.0, 0.3731], ["Si", 0.6667, 0.3333, 0.3731], ["Si", 0.8333, 0.6667, 0.3731], ["Si", 0.8333, 0.1667, 0.3731], ["C", 0.1667, 0.6667, 0.3595], ["C", 0.3333, 0.0, 0.3595], ["C", 0.1667, 0.1667, 0.3595], ["C", 0.3333, 0.5, 0.3595], ["C", 0.5, 0.8333, 0.3595], ["C", 0.5, 0.3333, 0.3595], ["C", 0.6667, 0.6667, 0.3595], ["C", 0.8333, 0.0, 0.3595], ["C", 0.6667, 0.1667, 0.3595], ["C", 0.8333, 0.5, 0.3595], ["C", 0.0, 0.8333, 0.3595], ["C", 0.0, 0.3333, 0.3595], ["H", 0.1667, 0.6667, 0.3365], ["H", 0.3333, 0.0, 0.3365], ["H", 0.1667, 0.1667, 0.3365], ["H", 0.3333, 0.5, 0.3365], ["H", 0.5, 0.8333, 0.3365], ["H", 0.5, 0.3333, 0.3365], ["H", 0.6667, 0.6667, 0.3365], ["H", 0.8333, 0.0, 0.3365], ["H", 0.6667, 0.1667, 0.3365], ["H", 0.8333, 0.5, 0.3365], ["H", 0.0, 0.8333, 0.3365], ["H", 0.0, 0.3333, 0.3365], ["Si", 0.9951, 0.5003, 0.002], ["Si", 0.1655, 0.8285, 0.9991], ["Si", 0.0056, 0.0055, 0.0005], ["Si", 0.16, 0.337, 0.0013], ["Si", 0.3306, 0.6638, 0.0014], ["Si", 0.3352, 0.1614, 0.9999], ["Si", 0.495, 0.4972, 0.9987], ["Si", 0.6681, 0.8323, 0.0], ["Si", 0.5023, 0.9986, 0.9984], ["Si", 0.6646, 0.3337, 0.0], ["Si", 0.8332, 0.6683, 0.9987], ["Si", 0.8335, 0.1668, 0.0008], ["C", 0.1648, 0.665, 0.0143], ["C", 0.3337, 0.9948, 0.0127], ["C", 0.1709, 0.172, 0.0133], ["C", 0.331, 0.4988, 0.014], ["C", 0.5001, 0.8325, 0.0129], ["C", 0.4979, 0.3319, 0.0131], ["C", 0.6646, 0.664, 0.0127], ["C", 0.8346, 0.0007, 0.0135], ["C", 0.6657, 0.1655, 0.0128], ["C", 0.8302, 0.5012, 0.0139], ["C", 0.0015, 0.8344, 0.0127], ["C", 0.9947, 0.333, 0.0147], ["Si", 0.1663, 0.6667, 0.0545], ["Si", 0.3335, 0.9986, 0.0538], ["Si", 0.1681, 0.1681, 0.0541], ["Si", 0.3332, 0.4995, 0.0543], ["Si", 0.5, 0.8334, 0.0539], ["Si", 0.4995, 0.3334, 0.0538], ["Si", 0.6661, 0.6656, 0.0536], ["Si", 0.8334, 0.9999, 0.0541], ["Si", 0.6661, 0.166, 0.0539], ["Si", 0.8323, 0.5005, 0.0542], ["Si", 0.0002, 0.8332, 0.0537], ["Si", 0.9987, 0.333, 0.0549], ["C", 0.1667, 0.5, 0.0676], ["C", 0.3333, 0.8333, 0.0676], ["C", 0.1667, 1.0, 0.0676], ["C", 0.3333, 0.3333, 0.0676], ["C", 0.5, 0.6667, 0.0676], ["C", 0.5, 0.1667, 0.0676], ["C", 0.6667, 0.5, 0.0676], ["C", 0.8333, 0.8333, 0.0676], ["C", 0.6667, 1.0, 0.0676], ["C", 0.8333, 0.3333, 0.0676], ["C", 0.0, 0.6667, 0.0676], ["C", 0.0, 0.1667, 0.0676], ["Si", 0.1667, 0.5, 0.1084], ["Si", 0.3333, 0.8333, 0.1084], ["Si", 0.1667, 1.0, 0.1084], ["Si", 0.3333, 0.3333, 0.1084], ["Si", 0.5, 0.6667, 0.1084], ["Si", 0.5, 0.1667, 0.1084], ["Si", 0.6667, 0.5, 0.1084], ["Si", 0.8333, 0.8333, 0.1084], ["Si", 0.6667, 1.0, 0.1084], ["Si", 0.8333, 0.3333, 0.1084], ["Si", 0.0, 0.6667, 0.1084], ["Si", 0.0, 0.1667, 0.1084], ["C", 0.1667, 0.6667, 0.122], ["C", 0.3333, 0.0, 0.122], ["C", 0.1667, 0.1667, 0.122], ["C", 0.3333, 0.5, 0.122], ["C", 0.5, 0.8333, 0.122], ["C", 0.5, 0.3333, 0.122], ["C", 0.6667, 0.6667, 0.122], ["C", 0.8333, 0.0, 0.122], ["C", 0.6667, 0.1667, 0.122], ["C", 0.8333, 0.5, 0.122], ["C", 0.0, 0.8333, 0.122], ["C", 0.0, 0.3333, 0.122], ["Si", 0.1667, 0.6667, 0.1626], ["Si", 0.3333, 0.0, 0.1626], ["Si", 0.1667, 0.1667, 0.1626], ["Si", 0.3333, 0.5, 0.1626], ["Si", 0.5, 0.8333, 0.1626], ["Si", 0.5, 0.3333, 0.1626], ["Si", 0.6667, 0.6667, 0.1626], ["Si", 0.8333, 0.0, 0.1626], ["Si", 0.6667, 0.1667, 0.1626], ["Si", 0.8333, 0.5, 0.1626], ["Si", 0.0, 0.8333, 0.1626], ["Si", 0.0, 0.3333, 0.1626], ["C", 1.0, 0.5, 0.176], ["C", 0.1667, 0.8333, 0.176], ["C", 0.0, 0.0, 0.176], ["C", 0.1667, 0.3333, 0.176], ["C", 0.3333, 0.6667, 0.176], ["C", 0.3333, 0.1667, 0.176], ["C", 0.5, 0.5, 0.176], ["C", 0.6667, 0.8333, 0.176], ["C", 0.5, 1.0, 0.176], ["C", 0.6667, 0.3333, 0.176], ["C", 0.8333, 0.6667, 0.176], ["C", 0.8333, 0.1667, 0.176], ["Si", 1.0, 0.5, 0.2168], ["Si", 0.1667, 0.8333, 0.2168], ["Si", 0.0, 0.0, 0.2168], ["Si", 0.1667, 0.3333, 0.2168], ["Si", 0.3333, 0.6667, 0.2168], ["Si", 0.3333, 0.1667, 0.2168], ["Si", 0.5, 0.5, 0.2168], ["Si", 0.6667, 0.8333, 0.2168], ["Si", 0.5, 1.0, 0.2168], ["Si", 0.6667, 0.3333, 0.2168], ["Si", 0.8333, 0.6667, 0.2168], ["Si", 0.8333, 0.1667, 0.2168], ["C", 0.1667, 0.6667, 0.2304], ["C", 0.3333, 0.0, 0.2304], ["C", 0.1667, 0.1667, 0.2304], ["C", 0.3333, 0.5, 0.2304], ["C", 0.5, 0.8333, 0.2304], ["C", 0.5, 0.3333, 0.2304], ["C", 0.6667, 0.6667, 0.2304], ["C", 0.8333, 0.0, 0.2304], ["C", 0.6667, 0.1667, 0.2304], ["C", 0.8333, 0.5, 0.2304], ["C", 0.0, 0.8333, 0.2304], ["C", 0.0, 0.3333, 0.2304], ["H", 0.1667, 0.6667, 0.2534], ["H", 0.3333, 0.0, 0.2534], ["H", 0.1667, 0.1667, 0.2534], ["H", 0.3333, 0.5, 0.2534], ["H", 0.5, 0.8333, 0.2534], ["H", 0.5, 0.3333, 0.2534], ["H", 0.6667, 0.6667, 0.2534], ["H", 0.8333, 0.0, 0.2534], ["H", 0.6667, 0.1667, 0.2534], ["H", 0.8333, 0.5, 0.2534], ["H", 0.0, 0.8333, 0.2534], ["H", 0.0, 0.3333, 0.2534], ["O", 0.5691, 0.905, 0.6983], ["La", 0.3845, 0.9231, 0.7448], ["Ga", 0.9873, 0.3062, 0.9377], ["O", 0.6644, 0.3361, 0.9652], ["La", 0.4515, 0.1226, 0.8226], ["O", 0.6646, 0.8339, 0.625], ["O", 0.6999, 0.7641, 0.8123], ["O", 0.8308, 0.4947, 0.6747], ["O", 0.4276, 0.3441, 0.8271], ["La", 0.1988, 0.5525, 0.8756], ["O", 0.8972, 0.9932, 0.8579], ["O", 0.9922, 0.5054, 0.9666], ["O", 0.6721, 0.3231, 0.626], ["O", 0.0438, 0.4809, 0.9173], ["La", 0.1378, 0.1179, 0.8728], ["La", 0.4965, 0.692, 0.9298], ["O", 0.8457, 0.1156, 0.7282], ["La", 0.5092, 0.7305, 0.6596], ["O", 0.7476, 0.5414, 0.8499], ["O", 0.4238, 0.2922, 0.6776], ["O", 0.9964, 0.015, 0.624], ["Ga", 0.2763, 0.3429, 0.8069], ["O", 0.1612, 0.1895, 0.7838], ["Ga", 0.2139, 0.5083, 0.7634], ["La", 0.6899, 0.8134, 0.7328], ["O", 0.851, 0.1822, 0.6255], ["O", 0.675, 0.8377, 0.965], ["O", 0.5897, 0.1599, 0.7295], ["O", 0.3279, 0.8913, 0.7992], ["Ga", 0.1566, 0.8336, 0.82], ["O", 0.9722, 0.8024, 0.6802], ["La", 0.494, 0.4383, 0.8745], ["O", 0.8382, 0.6815, 0.6254], ["O", 0.5133, 0.9996, 0.962], ["O", 0.0527, 0.4154, 0.7865], ["La", 0.7919, 0.4797, 0.9314], ["Ga", 0.0037, 0.3243, 0.8207], ["O", 0.2409, 0.6962, 0.6768], ["O", 0.3766, 0.213, 0.8972], ["O", 0.5645, 0.0086, 0.8451], ["O", 0.6981, 0.5962, 0.7474], ["Ga", 0.3613, 0.3292, 0.6441], ["Ga", 0.6794, 0.0721, 0.939], ["O", 0.0981, 0.9459, 0.9078], ["Ga", 0.011, 0.2033, 0.648], ["O", 0.742, 0.2311, 0.9147], ["Ga", 0.8267, 0.3432, 0.6501], ["La", 0.3141, 0.9785, 0.9253], ["O", 0.0215, 0.1929, 0.9121], ["O", 0.6784, 0.6273, 0.9071], ["O", 0.6566, 0.6454, 0.6843], ["La", 0.8817, 0.8895, 0.9321], ["La", 0.4471, 0.0844, 0.6606], ["O", 0.3202, 0.6615, 0.6235], ["La", 0.9856, 0.7253, 0.7519], ["Ga", 0.1624, 0.6395, 0.9452], ["O", 0.1376, 0.348, 0.9661], ["La", 0.6412, 0.5115, 0.7946], ["O", 0.8473, 0.1501, 0.8113], ["Ga", 0.6977, 0.1023, 0.7062], ["Ga", 0.0372, 0.9466, 0.6558], ["O", 0.9983, 0.7969, 0.7991], ["La", 0.274, 0.2828, 0.9386], ["La", 0.0697, 0.5011, 0.705], ["O", 0.3316, 0.4677, 0.9041], ["O", 0.0038, 0.5108, 0.6256], ["O", 0.17, 0.8109, 0.9633], ["O", 0.1637, 0.3352, 0.8399], ["O", 0.4941, 0.9834, 0.6248], ["O", 0.917, 0.9166, 0.7526], ["O", 0.3599, 0.5262, 0.7891], ["O", 0.8395, 0.1724, 0.9641], ["O", 0.8392, 0.6743, 0.9633], ["La", 0.4876, 0.7858, 0.812], ["O", 0.1661, 0.8376, 0.6263], ["O", 0.1853, 0.3247, 0.6267], ["La", 0.6471, 0.4101, 0.7105], ["O", 0.5777, 0.2598, 0.7857], ["O", 0.0751, 0.1148, 0.675], ["O", 0.9323, 0.3865, 0.8514], ["O", 0.1917, 0.9538, 0.7354], ["La", 0.1013, 0.1323, 0.7299], ["La", 0.7732, 0.1264, 0.8699], ["O", 0.474, 0.4908, 0.9636], ["O", 0.2873, 0.7423, 0.9133], ["O", 0.5554, 0.8596, 0.7654], ["O", 0.8718, 0.4634, 0.734], ["O", 0.6817, 0.9413, 0.912], ["O", 0.3328, 0.1632, 0.6246], ["O", 0.9784, 0.327, 0.6702], ["O", 0.2006, 0.0048, 0.8386], ["O", 0.1009, 0.6741, 0.8434], ["O", 0.8481, 0.4954, 0.797], ["Ga", 0.1684, 0.6751, 0.6411], ["O", 0.3204, 0.656, 0.966], ["La", 0.7343, 0.755, 0.8609], ["La", 0.7931, 0.2735, 0.7681], ["La", 0.9409, 0.9866, 0.8012], ["O", 0.4753, 0.6548, 0.8585], ["O", 0.6821, 0.203, 0.6755], ["O", 0.024, 0.0263, 0.966], ["O", 0.3377, 0.1426, 0.9649], ["Ga", 0.9066, 0.535, 0.8344], ["Ga", 0.8076, 0.6485, 0.6634], ["O", 0.4889, 0.5002, 0.6261], ["O", 0.1828, 0.3916, 0.7316], ["O", 0.2038, 0.6656, 0.7479]]}, "definitions": "The barrier for holes is the channel's valence edge less the insulator's, and that for electrons is the insulator's conduction edge less the channel's. By our own rule, the glass's valence edge passes over one filled level for every 20 anions, which in oxides usually puts it 0.2 to 0.7 eV under the highest, and with nitrogen can put it further. Its conduction edge passes over up to as many empty levels that are spread over fewer than ten atoms.", "run_times": ["r²SCAN and HSE06 on the channel's crystal (8 atoms): 8 s on 16 vCPUs (Intel Xeon).", "melt, quench and vibrations of the glass with PET-MAD, 6 runs (100 atoms): 925 to 2,149 s each on 4 vCPUs (AMD EPYC, Intel Xeon).", "r²SCAN relaxation of the glass in the DFT code, 6 runs (100 atoms): 144 to 600 s each on 16 vCPUs (AMD EPYC).", "levels of the glass in the DFT code, once with HSE06 and twice with dielectric-dependent PBE0, 6 runs (100 atoms): 343 to 1,923 s each on 16 vCPUs (AMD EPYC, Intel Xeon).", "melt and quench of the insulator on the channel with PET-MAD, 10 runs (275 atoms): 836 to 1,544 s each on 16 vCPUs (AMD EPYC, Intel Xeon).", "r²SCAN relaxation of the stack in the DFT code, 10 runs (371 atoms): 251 to 523 s each on 16 vCPUs (AMD EPYC, Intel Xeon)."]}